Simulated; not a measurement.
{"formula": "AuInAs2", "space_group": "P2/m", "property": "plasma frequency and Fermi velocity", "method": {"name": "r²SCAN", "program": "The DFT code and BoltzTraP2 26.3.1", "known_error": "In our tests on 28 metals, its plasma frequencies missed the measured ones by 13% in the median and were mostly too high, most of all in the magnets Fe and FeSn, at 1.7 and 2.6 times the measured."}, "notes": ["BoltzTraP2 interpolated the bands from 4598 irreducible k-points. The sums over the Fermi surface are at 300 K, without spin–orbit coupling. The plasma frequency is Drude's, unscreened. All electrons are taken to have one mean free path λ, which isn't calculated. Correlations that make electrons heavier are left out."], "values": {"plasma_frequency_eV": 5.6, "rms_fermi_velocity_1e5_m_per_s": 8.5, "resistivity_times_mean_free_path_1e-16_ohm_m2": 14.5, "lowest_plasma_frequency_eV": 3.92, "highest_plasma_frequency_eV": 6.59, "resistivity_times_mean_free_path_along_best_axis_1e-16_ohm_m2": 11.1, "resistivity_times_mean_free_path_along_worst_axis_1e-16_ohm_m2": 27.9}, "structure": {"cell": {"a": 4.654, "b": 3.933, "c": 5.102, "beta": 106.16}, "sites": [["Au", "1a", 0, 0, 0], ["In", "1g", 0.5, 0, 0.5], ["As", "2n", 0.2629, 0.5, 0.8226]], "relaxed_in": "r²SCAN", "starting_structure": "a calculated one from the Alexandria database"}, "ground_state": {"method": "r²SCAN", "program": "dft", "energy_above_hull_meV_per_atom": 132, "magnetic_order": "none"}, "notes_on_the_results": {"notes": ["The plasma frequency is 6.59 eV along b, 5.94 at 14° from [10−1] and 3.92 at 8° from [101], with a root mean square of 5.60. On their own k-mesh, these sums have 0.37 states per eV and atom at the Fermi level.", "The resistivity times λ is 11.1 × 10⁻¹⁶ Ω m² along b, 12.4 at 9° from [10−1] and 27.9 at 4° from [101], with a harmonic mean of 14.5.", "The remaining notes are on the crystal's structure and ground state.", "Another structure of this formula, one from Alexandria in space group C2/m, lies 78 meV per atom below the crystal."]}, "run_times": {"this_property": ["r²SCAN single point with band energies, 4 runs (4 atoms, 490 k-points): from 20 s to 33 s (both of those: bands at 320 k-points) on 4 vCPUs (Intel Xeon), summing to 99 s.", "r²SCAN single point with band energies, 4 runs (4 atoms, 490 k-points): from 10 s (bands at 640 k-points) to 25 s (bands at 2,299 k-points) on 16 vCPUs (Intel Xeon), summing to 75 s.", "BoltzTraP2, band interpolation and Boltzmann transport, 3 runs (4 atoms, 5 bands): from 8 s (230 irreducible k-points) to 20 s (1,687 irreducible k-points) on 4 vCPUs (AMD EPYC), summing to 45 s.", "BoltzTraP2, band interpolation and Boltzmann transport (4 atoms, 5 bands, 4,598 irreducible k-points): 47 s on 32 vCPUs (AMD EPYC).", "Together these used 55 vCPU-minutes."]}}